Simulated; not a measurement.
{"formula": "Al2SnCl8", "space_group": "C2/c", "property": "Mössbauer parameters", "of": {"nucleus": "119Sn"}, "method": {"name": "r²SCAN+rVV10", "program": "dft", "known_error": "In our tests its isomer shifts missed 27 measured ones by 0.12 mm/s on average, and its splittings were typically a quarter off, and too large for tin(II)."}, "notes": ["The parameters are for atoms at rest. Velocities are for the γ ray of 23.87 keV. The splitting has the sign of eQVzz, for the excited level's tabulated quadrupole moment Q of −132 mb (Stone, IAEA, INDC(NDS)-0833, 2021).", "The isomer shift is against CaSnO₃ or SnO₂, from the density at the nucleus by a straight line that is fitted to the measured shifts of 27 sites. How well it ranks similar crystals hasn't been tested.", "Spin–orbit coupling is left out, which can move the gradients at and beside Sn. In our tests it moved some heavy elements' by next to nothing, and Bi's in Bi₂Se₃ by over half.", "The remaining notes are on the crystal's structure and ground state.", "The gap of a halide in r²SCAN+rVV10 is typically 25 to 35% too narrow, by our tests.", "With spin–orbit coupling a gap in r²SCAN+rVV10 is usually too narrow, so it needn't be nearer the real one than the gap without."], "values": {"sites": {"Sn": {"isomer_shift_mm_per_s": 4.36, "quadrupole_splitting_mm_per_s": -0.18, "Vzz_1e21_V_per_m2": 2.16, "asymmetry": 0.06, "Vzz_axis": "at 57° to its shortest bond (to Cl)"}}}, "structure": {"cell": {"a": 19.161, "b": 6.943, "c": 12.338, "beta": 132.13}, "sites": [["Al", "8f", 0.0977, 0.22, 0.1819], ["Sn", "4e", 0, 0.6074, 0.25], ["Cl", "8f", 0.0482, 0.3014, 0.4462], ["Cl", "8f", 0.1346, 0.2203, 0.0523], ["Cl", "8f", 0.1248, 0.0576, 0.7756], ["Cl", "8f", 0.1727, 0.4451, 0.3443]], "relaxed_in": "r²SCAN+rVV10", "starting_structure": "a calculated one from the Alexandria database"}, "ground_state": {"method": "r²SCAN+rVV10", "program": "dft", "energy_above_hull_meV_per_atom": 10, "magnetic_order": "none"}, "notes_on_the_results": {"notes": ["By Löwdin's projections, Sn's valence shell holds 1.96 s and 1.21 p electrons, of which the p orbital along the axis of Vzz holds 0.38 electrons, and the two across it 0.42 each on average. These counts move charge from anions to cations, so they compare only between sites with like neighbours, and to about 0.03 electron. In our tests an imbalance of under 0.2 electron followed the gradient poorly. In a few test crystals an s electron was worth about +3.6 mm/s of shift, and a p electron −0.4."]}, "run_times": {"this_property": ["r²SCAN+rVV10 single point with electric field gradients (22 atoms, 72 k-points): 16 s on 16 vCPUs (Intel Xeon).", "r²SCAN+rVV10 single point (22 atoms, 72 k-points): 23 s on 16 vCPUs (Intel Xeon).", "Together these used 10 vCPU-minutes."]}}